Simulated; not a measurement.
{"material": "amorphous Si₅₃Mg₃₁Sr₁₆ oxide", "family": "silicate glasses and oxynitrides", "design": {"base": "Si", "second": "Sr", "second_percent": 16, "third": "Mg", "third_percent": 31, "fourth": null, "fourth_percent": 0, "nitrogen": 0}, "nominal_atomic_percent": {"Mg": 12.25, "O": 60.47, "Si": 20.95, "Sr": 6.32}, "method": "One cell of this glass, which learned potentials quenched from the melt and DFT then relaxed. One cell's values scatter about the glass's. Springs kept the hot anions from pairing. So fast a quench leaves more disorder than a real glass has, and the composition may really crystallise or unmix. VASP then calculated the cells in r²SCAN+rVV10 at one k-point, without spin. A learned potential proposes how the ions follow a strain or a field, and directions in which it slides are pinned. That can leave one cell's modulus a fifth too high. The moduli are Voigt's averages, an upper bound. Neighbours are counted within 1.32 times the cation's usual distance to its three nearest anions, and their means are over the cations. The mean bond length averages each kind of bond's median. The formation energy is from the elements' crystals and molecules, with no correction. The electrons' responses are plain r²SCAN's. The spectrum is of independent electrons on a finer mesh, with the empty bands raised by HSE06's shift. Tauc's line is fitted where α is 30,000 to 200,000 per cm, and no gap is given where it ends well below the cells' lowest transitions. The index is at 633 nm, from ε∞ in a finite field, with that spectrum's dispersion.", "check_against_measurements": {"summary": "Against measurements on dense films and bulk glasses of oxides and oxynitrides, this method's mean error, and its root-mean-square error in a change, were: density 1% low and 5% (45 cases); Young's modulus 18% low and 21% (29 cases); index 1% high and 3% (34 cases); dielectric constant κ 3% low and 37% (76 cases); Tauc gap 13% low and 23% (31 cases, and 1 with no value). Over amorphous materials of all sorts, they were 1% high and 2% for 50 bond lengths, and 1% high and 13% for 53 coordination numbers. No formation energy or thermal conductivity was compared.", "properties": {"density": {"bar": "met", "least_change_taken_as_resolved": "12%"}, "Young's modulus": {"bar": "missed, with an error in a change of 21% (23% among films), against a bar of 11% and 64% for predicting no change", "least_change_taken_as_resolved": "26%"}, "refractive index": {"bar": "missed, with an error in a change of 4.1% among films, against a bar of 3.5% and 19% for predicting no change", "least_change_taken_as_resolved": "7%"}, "dielectric constant κ": {"bar": "missed, with an error in a change of 37% (45% among films), against a bar of 15% and 90% for predicting no change", "least_change_taken_as_resolved": "45%"}, "Tauc gap": {"bar": "missed, with an error in a change of 23%, against a bar of 9% and 39% for predicting no change", "least_change_taken_as_resolved": "26%"}, "mean bond length": {"bar": "missed, with an error in a change of 2.7% among films, against a bar of 2% and 22% for predicting no change", "least_change_taken_as_resolved": "4%"}, "mean coordination number": {"bar": "missed, with an error in a change of 13% (15% among films), against a bar of 10% and 69% for predicting no change", "least_change_taken_as_resolved": "17%"}}}, "atoms_in_the_cell": {"Mg": 12, "O": 60, "Si": 21, "Sr": 6}, "density_g_per_cm3": 2.943, "youngs_modulus_gpa": 71.245, "mean_coordination": 4.615, "mean_bond_length_angstrom": 1.97, "formation_energy_ev_per_atom": -3.053, "static_dielectric_constant": 6.641, "refractive_index": 1.58, "tauc_gap_ev": 5.993, "bulk_modulus_gpa": 55.062, "shear_modulus_gpa": 27.736, "electronic_dielectric_constant": 2.462, "hse06_gap_between_levels_at_gamma_ev": 5.601, "failures": [], "structure_from_the_learned_potential": {"cubic_cell_side_angstrom": 11.034, "positions_angstrom": {"Mg": [[2.935, 6.438, 6.142], [4.327, 2.5, 2.583], [7.248, 6.787, 10.774], [3.769, 5.588, 3.196], [7.967, 8.11, 7.577], [7.213, 3.105, 7.107], [10.746, 2.8, 8.433], [2.162, 0.425, 4.191], [0.964, 5.282, 10.309], [9.383, 4.966, 0.915], [8.02, 2.18, 1.916], [3.537, 4.024, 7.997]], "O": [[0.043, 5.099, 7.235], [6.757, 0.863, 8.22], [7.879, 8.804, 2.842], [2.189, 8.749, 10.123], [1.569, 7.885, 2.115], [3.631, 0.595, 2.861], [4.451, 5.991, 7.647], [3.421, 2.955, 0.778], [3.889, 8.949, 2.835], [1.707, 9.537, 4.165], [5.455, 5.966, 4.09], [7.541, 1.892, 5.633], [4.202, 0.41, 7.956], [0.991, 1.839, 3.718], [6.749, 6.687, 6.412], [5.043, 1.794, 10.045], [5.235, 2.835, 7.562], [1.672, 10.95, 7.809], [9.458, 2.96, 0.913], [10.404, 0.921, 8.688], [10.492, 10.569, 6.351], [7.24, 10.298, 0.709], [2.945, 3.768, 3.38], [8.892, 3.422, 8.199], [2.861, 4.904, 9.9], [4.614, 10.365, 0.753], [6.811, 4.756, 8.267], [0.458, 1.185, 0.521], [7.065, 4.374, 5.442], [9.708, 7.395, 7.132], [8.282, 3.197, 3.476], [8.096, 6.594, 4.203], [8.205, 9.631, 8.984], [8.55, 5.38, 10.195], [2.556, 2.31, 8.313], [3.057, 1.022, 5.776], [0.351, 2.693, 6.575], [0.262, 3.511, 10.254], [10.936, 9.475, 8.868], [2.44, 4.573, 6.447], [6.566, 7.187, 8.905], [7.325, 3.016, 10.182], [6.664, 9.581, 6.924], [5.987, 10.515, 3.041], [6.125, 2.364, 1.376], [5.266, 4.406, 10.758], [10.105, 7.605, 2.755], [8.526, 0.388, 2.626], [10.826, 8.533, 0.242], [0.441, 6.904, 9.176], [0.737, 3.609, 1.856], [5.899, 8.063, 0.356], [5.686, 9.942, 9.506], [1.281, 7.362, 6.691], [0.616, 4.316, 4.527], [3.587, 5.711, 1.235], [8.126, 6.417, 1.512], [0.031, 6.033, 0.84], [2.812, 7.018, 4.253], [5.628, 2.519, 4.036]], "Si": [[7.466, 10.281, 2.357], [8.017, 4.194, 9.279], [0.039, 10.784, 7.827], [6.866, 10.245, 8.364], [2.754, 1.032, 7.339], [7.077, 2.986, 4.492], [6.772, 5.918, 4.934], [1.376, 3.364, 3.36], [5.272, 1.521, 8.465], [2.479, 8.348, 3.405], [0.675, 8.451, 9.839], [0.146, 7.484, 1.495], [3.659, 4.451, 0.247], [0.068, 6.71, 7.522], [6.053, 6.133, 7.808], [0.91, 4.13, 6.15], [4.479, 10.37, 2.381], [8.464, 7.299, 2.791], [5.892, 2.899, 10.933], [0.024, 2.718, 0.653], [5.898, 9.613, 0.027]], "Sr": [[2.648, 0.877, 10.531], [3.968, 7.247, 10.095], [9.913, 1.582, 4.933], [9.562, 10.873, 10.647], [5.518, 0.418, 5.491], [10.751, 8.542, 5.155]]}}, "structure_relaxed_by_dft": {"cubic_cell_side_angstrom": 11.013, "positions_angstrom": {"Mg": [[2.944, 6.429, 6.144], [4.309, 2.495, 2.574], [7.25, 6.774, 10.768], [3.764, 5.582, 3.192], [7.954, 8.095, 7.564], [7.206, 3.091, 7.097], [10.731, 2.794, 8.41], [2.144, 0.43, 4.172], [0.961, 5.264, 10.29], [9.364, 4.941, 0.938], [7.993, 2.175, 1.919], [3.53, 4.018, 7.973]], "O": [[0.061, 5.073, 7.238], [6.749, 0.871, 8.196], [7.862, 8.792, 2.854], [2.191, 8.753, 10.105], [1.576, 7.876, 2.099], [3.609, 0.598, 2.843], [4.438, 5.977, 7.64], [3.413, 2.946, 0.765], [3.89, 8.93, 2.84], [1.696, 9.523, 4.158], [5.45, 5.967, 4.076], [7.524, 1.893, 5.61], [4.193, 0.395, 7.926], [0.97, 1.84, 3.705], [6.733, 6.686, 6.409], [5.026, 1.783, 10.021], [5.22, 2.831, 7.537], [1.658, 10.922, 7.764], [9.435, 2.93, 0.904], [10.38, 0.918, 8.672], [10.445, 10.541, 6.327], [7.241, 10.291, 0.72], [2.934, 3.763, 3.367], [8.884, 3.417, 8.177], [2.855, 4.901, 9.871], [4.612, 10.346, 0.747], [6.798, 4.743, 8.253], [0.468, 1.166, 0.522], [7.046, 4.372, 5.446], [9.687, 7.363, 7.126], [8.251, 3.232, 3.453], [8.098, 6.586, 4.218], [8.206, 9.613, 8.965], [8.542, 5.365, 10.189], [2.558, 2.3, 8.299], [3.055, 1.019, 5.748], [0.363, 2.669, 6.549], [0.262, 3.493, 10.225], [10.913, 9.451, 8.838], [2.444, 4.559, 6.419], [6.552, 7.175, 8.907], [7.31, 3.001, 10.156], [6.651, 9.569, 6.901], [5.971, 10.511, 3.039], [6.104, 2.345, 1.373], [5.258, 4.402, 10.737], [10.092, 7.601, 2.758], [8.513, 0.399, 2.666], [10.802, 8.523, 0.242], [0.437, 6.89, 9.171], [0.724, 3.608, 1.843], [5.905, 8.048, 0.369], [5.692, 9.931, 9.488], [1.287, 7.346, 6.695], [0.6, 4.324, 4.51], [3.572, 5.706, 1.233], [8.114, 6.402, 1.521], [0.031, 6.018, 0.841], [2.8, 7.004, 4.253], [5.604, 2.525, 4.025]], "Si": [[7.455, 10.271, 2.371], [8.009, 4.184, 9.263], [0.027, 10.76, 7.803], [6.868, 10.233, 8.343], [2.745, 1.027, 7.312], [7.053, 2.999, 4.479], [6.762, 5.916, 4.935], [1.363, 3.368, 3.346], [5.254, 1.514, 8.441], [2.474, 8.333, 3.399], [0.675, 8.44, 9.818], [0.147, 7.472, 1.493], [3.647, 4.448, 0.242], [0.072, 6.685, 7.522], [6.042, 6.123, 7.802], [0.913, 4.115, 6.129], [4.466, 10.353, 2.374], [8.451, 7.288, 2.8], [5.874, 2.887, 10.908], [0.026, 2.699, 0.645], [5.904, 9.598, 0.03]], "Sr": [[2.648, 0.852, 10.525], [3.976, 7.246, 10.07], [9.881, 1.567, 4.914], [9.562, 10.851, 10.638], [5.501, 0.428, 5.476], [10.737, 8.514, 5.154]]}}, "run_times": ["melt and quench on the learned potential PET-MAD-S 1.6, 6 runs (99 to 101 atoms): 6,225 to 6,498 s each on 4 vCPUs (AMD EPYC).", "r²SCAN+rVV10 relaxation in VASP, 6 runs (99 to 101 atoms): 276 to 686 s each on 16 vCPUs (Intel Xeon).", "r²SCAN response to a field in VASP, 4 runs (99 to 101 atoms): 688 to 1,376 s each on 16 vCPUs (AMD EPYC, Intel Xeon).", "r²SCAN+rVV10 force constants in VASP, 4 runs (99 to 101 atoms): 423 to 698 s each on 16 vCPUs (AMD EPYC, Intel Xeon).", "r²SCAN+rVV10 elastic constants in VASP, 6 runs (99 to 101 atoms): 650 to 859 s each on 16 vCPUs (AMD EPYC, Intel Xeon).", "HSE06 levels in VASP, 4 runs (99 to 101 atoms): 93 to 112 s each on 16 vCPUs (Intel Xeon).", "r²SCAN optical spectrum in VASP, 4 runs (99 to 101 atoms): 392 to 1,141 s each on 16 vCPUs (AMD EPYC, Intel Xeon)."]}